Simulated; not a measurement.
{"formula": "MgIn6Sn5", "space_group": "Cmmm", "property": "electric field gradients and quadrupole couplings", "method": {"name": "r²SCAN", "program": "dft", "known_error": "In our tests on 74 crystals, 83 quadrupole couplings of various elements lay typically 10% from the measured ones, and within 25% four times in five, though small ones can be far off."}, "notes": ["The gradients are for atoms at rest. Vzz is the tensor's principal value of largest size. A coupling is the size of eQVzz/h, for the isotope's tabulated quadrupole moment Q (Stone, IAEA, INDC(NDS)-0833, 2021). A site's number counts its element's sites in the structure's order.", "Spin–orbit coupling is left out, which can move the gradients at and beside In and Sn. In our tests it moved some heavy elements' by next to nothing, and Bi's in Bi₂Se₃ by over half.", "The remaining notes are on the crystal's structure and ground state.", "r²SCAN puts grey tin, the reference for Sn, about 0.1 eV per atom too far below white tin, the metal (against the real difference in Mehl et al., arXiv:2010.07168). So a metal's formation energy can be about 0.1 eV too high for each Sn atom, as our fit to measured intermetallics also finds, with a wide scatter. That changes its energy above the hull only where elemental Sn is a competing phase."], "caution": "Some of these results are doubtful; see the notes after them.", "structure": {"cell": {"a": 4.436, "b": 14.649, "c": 9.673}, "sites": [["Mg", "2a", 0, 0, 0], ["In", "4l", 0, 0.5, 0.247], ["In", "8n", 0, 0.1663, 0.2441], ["Sn", "2d", 0, 0, 0.5], ["Sn", "4i", 0, 0.3418, 0], ["Sn", "4j", 0, 0.3344, 0.5]], "relaxed_in": "r²SCAN", "starting_structure": "a calculated one from the Alexandria database"}, "values": {"sites": {"Mg": {"Vzz_1e21_V_per_m2": 0.38, "asymmetry": 0.27, "isotope": "25Mg", "quadrupole_coupling_size_MHz": 1.81, "highest_NQR_line_MHz": 0.534}, "In1": {"Vzz_1e21_V_per_m2": 3.32, "asymmetry": 0.07, "Vzz_axis": "along b", "isotope": "115In", "quadrupole_coupling_size_MHz": 62.0, "highest_NQR_line_MHz": 10.3}, "In2": {"Vzz_1e21_V_per_m2": 2.53, "asymmetry": 0.2, "Vzz_axis": "towards a neighbouring Sn", "isotope": "115In", "quadrupole_coupling_size_MHz": 47.2, "highest_NQR_line_MHz": 7.85}, "Sn1": {"Vzz_1e21_V_per_m2": 2.94, "asymmetry": 0.84}, "Sn2": {"Vzz_1e21_V_per_m2": -3.84, "asymmetry": 0.74}, "Sn3": {"Vzz_1e21_V_per_m2": -1.94, "asymmetry": 0.02}}}, "ground_state": {"method": "r²SCAN", "program": "dft", "energy_above_hull_meV_per_atom": 113, "magnetic_order": "none"}, "notes_on_the_results": {"notes": ["At In2, a coarser mesh of k-points changes the gradient by 6%.", "By Löwdin's projections, In1's p orbital along the axis of Vzz holds 0.57 electrons, and the two across it 0.67 each on average; In2's p orbital along the axis of Vzz holds 0.56 electrons, and the two across it 0.61 each on average. These counts move charge from anions to cations, so they compare only between sites with like neighbours, and to about 0.03 electron. In our tests an imbalance of under 0.2 electron followed the gradient poorly.", "At Mg, Sn1, Sn2 and Sn3, a coarser mesh of k-points may change the gradient by up to a quarter, or by 0.04 × 10²¹ V/m² where it is small.", "Where the asymmetry is near 1, Vzz's sign and axis say little."]}, "run_times": {"this_property": ["r²SCAN single point with electric field gradients, 2 runs (12 atoms): 10 s (288 k-points) and 17 s (600 k-points) on 16 vCPUs (AMD EPYC).", "r²SCAN single point (12 atoms, 288 k-points): 18 s on 16 vCPUs (AMD EPYC).", "Together these used 12 vCPU-minutes."]}}